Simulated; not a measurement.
{"formula": "ZnAs2", "space_group": "P2_1/c", "property": "doping limits", "method": {"name": "r²SCAN supercells of the charged native defects, at one k-point, corrected for their size, and set against HSE06's band edges", "program": "VASP 6.6.1, with our DFT code for the band edges and the permittivity, and pydefect 0.10.1 for the correction", "known_error": "Where two crystals' limits differed by 0.75 eV or more, the one with the lower value had reached the higher measured carrier density in 26 of 26 p-type pairs, mostly against three oxides, and 36 of 47 n-type ones, and in wide gaps the limits can be too hopeful by 0.7 eV or more."}, "notes": ["A limit is the Fermi level at which the first of these native defects costs nothing, and says nothing of whether a dopant dissolves or is shallow."], "values": {"host_band_gap_eV": 0.91, "p_type_limit_above_valence_band_eV": -0.79, "n_type_limit_below_conduction_band_eV": -0.42, "growth_for_these_limits": "the best for each doping"}, "structure": {"cell": {"a": 9.274, "b": 7.69, "c": 8.015, "beta": 102.48}, "sites": [["Zn", "4e", 0.0817, 0.2493, 0.3946], ["Zn", "4e", 0.3888, 0.6002, 0.2232], ["As", "4e", 0.067, 0.7442, 0.8924], ["As", "4e", 0.2377, 0.5127, 0.4329], ["As", "4e", 0.2434, 0.5082, 0.9364], ["As", "4e", 0.3852, 0.5759, 0.7194]], "relaxed_in": "r²SCAN", "starting_structure": "a measured one from the Crystallography Open Database"}, "ground_state": {"method": "r²SCAN", "program": "our DFT code", "energy_above_hull_meV_per_atom": 0, "magnetic_order": "none"}, "notes_on_the_results": {"notes": ["The limits are from vacancies of Zn and As; interstitial Zn and As; the antisites Zn on As and As on Zn. Of the sites of As, only three were calculated. Net charges are in brackets, with any spin. The elements' usual charges are no guide here, so each is taken with its electrons paired at growing charges of both signs, up to one that is too great for it, and beyond 4 only as far as its ions' full charges lead. Unpaired electrons are tried where one of those states has a level for them. A listed state needn't be the defect's stable one anywhere in the gap, and at a high charge may include carriers that the host traps beside it. A defect that rebuilds its bonds in a way that wasn't calculated may cost less, which would make a limit too hopeful. The supercell has 48 atoms, and its images lie 10.9 Å apart. There, at one mean-value k-point, away from Γ, VASP relaxed 118 defect structures with PBEsol, and then, with r²SCAN, each defect's best at each charge that it held. A relaxation stops, often at its first step in the second functional, once it is predicted to gain under 4 meV more in the first or 8 meV in the second, and that gain is counted. One that runs out of steps may have up to 50 meV left. The size correction (after Kumagai and Oba) uses a static permittivity of 11.2 to 12.5 by axis, from our DFT code's perturbation theory with r²SCAN. That functional gives this crystal a direct gap of only 0.52 eV, so the permittivity is a rough one, from a coarse k-mesh that avoids the points of high symmetry.", "Aligned by the mean electrostatic potential, HSE06's valence-band top lies 0.19 eV below r²SCAN's, and its conduction-band bottom 0.22 eV above r²SCAN's, whose gap is 0.51 eV with the supercell's settings. The chemical potentials are bounded by the crystal's competing phases, calculated in our DFT code with r²SCAN at 0 K. Any lower form of its own formula is ignored.", "p-type limit: −0.79 eV, counted from the valence-band top into the gap, and so inside the band. Only with the Fermi level there would As on Zn (3+) cost nothing. This is in the growth that favours p-type doping most, with chemical potentials, counted from the elements at 0 K, of −0.22 eV for Zn and −0.23 eV for As, in equilibrium with solid Zn₃As₂ from the Materials Project.", "In that growth, with the Fermi level at the valence-band top, the formation energies, in the order in which the donors would pin it, are 2.38 eV for As on Zn (3+), 1.90 eV for interstitial Zn (2+), 2.04 eV for As on Zn (2+, spin 1/2), 3.71 eV for interstitial As (3+), 1.45 eV for the As vacancy (+), 2.98 eV for interstitial As (2+, spin 1/2), 1.56 eV for interstitial Zn (+, spin 1/2), 1.68 eV for Zn on As (+), 1.72 eV for As on Zn (+) and 2.21 eV for interstitial As (+). Where a defect costs more at a greater charge, by these energies it never takes that charge with the Fermi level in the gap. As on Zn (3+) has 4 As at 2.52 to 2.56 Å, where Zn had 4 As at 2.41 to 2.47 Å.", "n-type limit: −0.42 eV, counted from the conduction-band bottom into the gap, and so inside the band. Only with the Fermi level there would the Zn vacancy (2−) cost nothing. This is in the same growth.", "In that growth, with the Fermi level at the conduction-band bottom, the formation energies, in the order in which the acceptors would pin it, are 0.84 eV for the Zn vacancy (2−), 2.58 eV for the As vacancy (3−), 2.63 eV for Zn on As (3−), 0.88 eV for Zn on As (−), 1.86 eV for Zn on As (2−, spin 1/2), 1.89 eV for the As vacancy (2−, spin 1/2), 1.22 eV for the Zn vacancy (−, spin 1/2), 3.81 eV for interstitial As (3−), 1.46 eV for the As vacancy (−), 3.22 eV for interstitial As (2−, spin 1/2), 1.71 eV for interstitial As (−) and 2.02 eV for As on Zn (−). Where a defect costs more at a greater charge, by these energies it never takes that charge with the Fermi level in the gap. Around the Zn vacancy (2−), its 4 nearest As (at first 2.41 to 2.47 Å away) move about 0.2 Å inwards.", "The Zn vacancy (2+), the Zn vacancy (+), the As vacancy (3+), the As vacancy (2+), interstitial Zn (4+), interstitial Zn (3+), Zn on As (3+) and Zn on As (2+) are left out, since each doesn't hold that charge here, and takes electrons from the valence band or from distant atoms. The Zn vacancy (4−), the Zn vacancy (3−), interstitial Zn (2−), interstitial Zn (−), As on Zn (3−) and As on Zn (2−) are left out, since each doesn't hold that charge here, and gives electrons to the conduction band or to distant atoms. Whether a defect holds a charge was tested only in PBEsol or r²SCAN, so a state that is left out might be held with the Fermi level between r²SCAN's band edge and HSE06's. Both limits lie beyond r²SCAN's own band edges, so such a state could pin the Fermi level sooner. A hole or an electron in a wide orbital that is made of a band's own states is taken to move with that band's edge from r²SCAN to HSE06. The formation energies above include that change, which is 0.38 eV for interstitial Zn (2+), 0.38 eV for interstitial As (+), 0.38 eV for interstitial As (3+), 0.19 eV for interstitial As (2+, spin 1/2), 0.38 eV for Zn on As (+), 0.19 eV for the Zn vacancy (−, spin 1/2), 0.43 eV for the As vacancy (3−), 0.22 eV for the As vacancy (2−, spin 1/2), 0.43 eV for interstitial As (3−), 0.43 eV for interstitial As (2−, spin 1/2), 0.43 eV for Zn on As (3−) and 0.22 eV for Zn on As (2−, spin 1/2). Far inside a band, a charge state that wasn't calculated can form first. So may one that the defect doesn't hold at the band's edge. Such a limit can therefore be too hopeful, by up to about 1 eV.", "The remaining notes are on the crystal's structure and ground state.", "At its size, the gap in r²SCAN is typically 20 to 40% too narrow, by our tests, and can be under half the real one."]}, "run_times": {"this_property": ["Our DFT code, r²SCAN single point (24 atoms, 3×3×3 k-mesh): 22 s on 4 vCPUs (AMD EPYC).", "Our DFT code, HSE06 single point with band energies (24 atoms, 30 k-points, bands at 2 k-points): 3.9 min on 32 vCPUs (AMD EPYC).", "Our DFT code, r²SCAN single point with band energies (24 atoms, 36 k-points, bands at 4 k-points): 10 s on 16 vCPUs (AMD EPYC).", "Our DFT code, r²SCAN DFPT permittivity and Born charges with their ground state (24 atoms, 18 k-points): 9.9 min on 16 vCPUs (AMD EPYC).", "Our DFT code, r²SCAN DFPT Γ-point phonons with their ground state (24 atoms, 18 k-points): 60 min on 16 vCPUs (AMD EPYC).", "pydefect, finite-size charge corrections, 141 runs: 1 to 3 s each on 4 vCPUs (AMD EPYC), summing to 5.0 min.", "Its runs, timed or not, include those on the perfect crystal, and any on an element, but not those behind its hull of competing phases."]}}